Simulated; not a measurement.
{"formula": "Y2WO6", "space_group": "P2_12_12_1", "property": "surface energy and band edges", "of": {"face": "(0 0 1)", "termination": "2 O, with O at 0.29 Å beneath it as cut"}, "method": {"name": "r²SCAN on a slab, with HSE06 for the band edges that are marked so", "program": "dft", "known_error": "In our tests on ten faces, ionisation energies were on average 0.4 eV off in HSE06 and 0.8 in r²SCAN, and up to 1.1 and 1.7 too low (MgO), and seven faces' affinities 0.3 and 0.4 eV off on average, and up to 0.9 and 1.2; the surface energy is untested."}, "notes": ["The band edges are the crystal's own, and leave out the face's states in the gap.", "The cut parts a slightly buckled plane of atoms, and a face that ends in the whole plane can have very different values.", "The cut breaks 17.8 Y–O (2.22 to 2.73 Å) and 4.5 W–O (1.88 Å) bonds per nm², for the two new faces together.", "The slab is bare and stoichiometric. A learned potential (PET-OMat) chose its cut and starting positions, from which r²SCAN relaxed it, with its middle held. A reconstruction may have been missed.", "The values leave out spin–orbit coupling.", "The remaining notes are on the crystal's structure and ground state.", "A real form can lie above another if it is made at high pressure or temperature. DFT can also misrank two forms, as r²SCAN puts rutile above anatase, and hcp Co above bcc.", "In a wide-gap oxide of Ti, V, Nb, Ta, Mo or W, the gap in r²SCAN is typically 0 to 15% below the measured edge of absorption, by our tests."], "caution": "Some of these results are doubtful; see the notes after them.", "structure": {"cell": {"a": 5.231, "b": 8.58, "c": 20.807}, "sites": [["Y", "4a", 0.0083, 0.2478, 0.3006], ["Y", "4a", 0.0397, 0.7447, 0.932], ["Y", "4a", 0.0426, 0.0859, 0.0652], ["Y", "4a", 0.0886, 0.1041, 0.8347], ["W", "4a", 0.0142, 0.4773, 0.811], ["W", "4a", 0.0674, 0.4812, 0.0569], ["O", "4a", 0.1228, 0.8266, 0.6331], ["O", "4a", 0.1025, 0.8171, 0.4014], ["O", "4a", 0.179, 0.6218, 0.753], ["O", "4a", 0.1786, 0.1092, 0.3804], ["O", "4a", 0.1851, 0.0456, 0.502], ["O", "4a", 0.2074, 0.4517, 0.6212], ["O", "4a", 0.2139, 0.3793, 0.5025], ["O", "4a", 0.2081, 0.1263, 0.6407], ["O", "4a", 0.2262, 0.3181, 0.7784], ["O", "4a", 0.2407, 0.3249, 0.016], ["O", "4a", 0.2279, 0.4455, 0.3711], ["O", "4a", 0.2456, 0.0283, 0.2503]], "relaxed_in": "r²SCAN", "starting_structure": "a measured one from the Crystallography Open Database", "slab": {"atoms": 144, "thickness_A": 41.6, "surface_cell": {"a": 5.23, "b": 8.58, "gamma": 90.0}}}, "values": {"surface_energy_J_per_m2": 1.14, "ionisation_energy_eV": 8.19, "electron_affinity_eV": 4.45, "ionisation_energy_hse06_eV": 8.98, "electron_affinity_hse06_eV": 4.15, "gap_at_face_eV": 2.98, "filled_surface_states_above_valence_top_eV": 0.76, "tensile_surface_stress_averaged_over_directions_N_per_m": 1.5, "outer_atoms_move_out_from_slab_middle_A": {"O": {"least": -0.34, "greatest": 0.04}}}, "ground_state": {"method": "r²SCAN", "program": "dft", "energy_above_hull_meV_per_atom": 25, "magnetic_order": "none"}, "notes_on_the_results": {"notes": ["Relaxing moves O atoms by up to 2.4 Å, so the values are of a face that has rearranged, and may no longer end as it was cut.", "Another cut of this face, which the learned potential puts about as low or lower, wasn't calculated to the end or failed a check.", "The remaining notes are on the crystal's structure and ground state.", "The crystal lies 25 meV per atom above another structure of this formula, one from the Materials Project in space group P2/c."]}, "run_times": {"this_property": ["The learned potential PET-OMat, first guess at the structure, which DFT may not use (72 atoms): 20 s on 4 vCPUs (AMD EPYC).", "The learned potential PET-OMat, screening and relaxations of candidate slabs, 5 runs: from 13 s (at most 128 atoms) to 15 min (at most 200 atoms, 4 faces) on 16 vCPUs (AMD EPYC), summing to 31 min.", "r²SCAN relaxation in a fixed cell (144 atoms, 4 k-points, cell with vacuum, 13 steps): 3.1 min on 16 vCPUs (AMD EPYC).", "r²SCAN single point, 3 runs: from 58 s (72 atoms, 16 k-points) to 5.5 min (144 atoms, 4 k-points, cell with vacuum) on 4 vCPUs, summing to 8.9 min.", "r²SCAN relaxation in a fixed cell, 5 runs (cell with vacuum): from 61 s (72 atoms, 8 k-points, 11 steps) to 3.1 min (216 atoms, 4 k-points, 9 steps) on 16 vCPUs (AMD EPYC), summing to 9.5 min.", "r²SCAN single point, 8 runs: from 16 s (72 atoms, 6 k-points, cell with vacuum) to 1.8 min (216 atoms, 4 k-points, cell with vacuum) on 16 vCPUs, summing to 7.5 min.", "r²SCAN single point with band energies, 3 runs: from 15 s (72 atoms, 8 k-points, bands at 1 k-point) to 6.6 min (216 atoms, 4 k-points, bands at 13 k-points, cell with vacuum) on 16 vCPUs (AMD EPYC), summing to 11 min.", "HSE06 single point with band energies (72 atoms, 8 k-points, bands at 2 k-points): 64 s on 32 vCPUs (AMD EPYC).", "HSE06 single point, 2 runs (cell with vacuum): 2.0 min (72 atoms, 6 k-points) and 5.0 min (144 atoms, 3 k-points) on 16 vCPUs (AMD EPYC).", "Together these used 19 vCPU-hours.", "These runs were for 4 cuts of its faces together."]}}